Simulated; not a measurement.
{"formula": "CaN2", "space_group": "I4/mmm", "property": "phonon-limited electrical resistivity", "method": {"name": "An attempt at harmonic phonons and their coupling to each spin's electrons by linear response in PBEsol, without spin–orbit coupling", "program": "dft", "known_error": "It leaves out magnons and disorder of the spins, and in our tests it gave 0.24 to 0.79 times the measured resistivities of seven magnets that are ordered at 300 K, and Fe's current a polarisation of 21%, against 77% measured in a film (arXiv:2412.20531)."}, "notes": ["It's in PBEsol since we don't run r²SCAN's linear response on magnets."], "caution": "The crystal's structure or ground state is in some doubt; see the notes after the results.", "structure": {"cell": {"a": 3.603, "c": 5.96}, "sites": [["Ca", "2a", 0, 0, 0], ["N", "4e", 0, 0, 0.3943]], "relaxed_in": "r²SCAN", "starting_structure": "a calculated one from the Materials Project"}, "values": {"resistivity_300K_microohm_cm": null}, "ground_state": {"method": "r²SCAN", "program": "dft", "energy_above_hull_meV_per_atom": 0, "magnetic_order": "antiferromagnetic"}, "notes_on_the_results": {"notes": ["No value is given. PBEsol loses its moments, so the response would be of another state than the ground state's. Either state may be the real one.", "The remaining notes are on the crystal's structure and ground state.", "Only some starts reach its moments, and DFT often gives such a metal moments that the real one lacks, so this one's may not be real.", "The ground state's bands, in r²SCAN, touch or overlap only slightly, and that functional can close a real gap."]}, "run_times": {"this_property": ["PBEsol single point, 3 runs (6 atoms): from 6 s (128 k-points, spin-polarised) to 11 s (1,210 k-points, spin-polarised) on 4 vCPUs (AMD EPYC), summing to 26 s.", "PBEsol relaxation (6 atoms, 500 k-points, 6 steps): 9 s on 4 vCPUs (AMD EPYC).", "Together these used 2.3 vCPU-minutes."]}}